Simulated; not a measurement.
{"formula": "KTlPdBr4", "space_group": "Pmmm", "property": "refractive index and optical absorption", "method": {"name": "r²SCAN+rVV10 by independent particles, moved to HSE06's gap, without excitons, local fields, phonons or spin–orbit coupling", "program": "dft", "known_error": "In our tests on 54 crystals with direct gaps over 1.2 eV, it missed the refractive index measured below the gap by 3% on average, while Abbe numbers were about a quarter too high, and absorption near the edge was often only half the measured."}, "notes": ["If p, d or f levels of Tl form a band edge, spin–orbit coupling mixes them, which can brighten a weak or forbidden transition, though not one that parity forbids, and can shrink the spread between polarisations.", "The onsets share the error of HSE06's gap. In our tests on nine compounds of Pd, Pt or Ir without moments, none an oxide, fluoride or chloride, HSE06 missed the measured gap by 0.3 eV on average, either way.", "In our tests on five halides of Tl or Pb, HSE06's gap with the coupling was 0.4 to 1.0 eV narrower than the measured one.", "Coordinates of k are in the reciprocal axes of the conventional cell.", "The remaining notes are on the crystal's structure and ground state.", "In our tests on compounds of Rh, Ir, Pd, Pt or Au with oxygen or a halogen, the gap in r²SCAN+rVV10 was typically 30 to 50% narrower than HSE06's, which may itself be too wide."], "caution": "Some of these results are doubtful; see the notes after them.", "values": {"refractive_index_at_long_wavelengths": 1.99, "electronic_permittivity": 3.96, "refractive_index_at_589_nm": 2.08, "refractive_index_at_589_nm_by_polarisation": {"along a": 1.87, "along b": 2.17, "along c": 2.2}, "birefringence_at_long_wavelengths": 0.254, "birefringence_at_589_nm": 0.326, "abbe_number": null, "onset_of_direct_absorption_at_1_per_μm_eV": 3.14, "onset_above_band_gap_eV": 1.14, "onset_of_direct_absorption_at_10_per_μm_eV": 3.56, "direct_absorption_at_589_nm_per_μm": 0.016, "efficiency_of_an_ideal_solar_cell_0.5_μm_thick_by_direct_absorption_percent": 4.1}, "structure": {"cell": {"a": 4.232, "b": 7.354, "c": 7.422}, "sites": [["K", "1a", 0, 0, 0], ["Tl", "1g", 0, 0.5, 0.5], ["Pd", "1f", 0.5, 0.5, 0], ["Br", "4v", 0.5, 0.2631, 0.233]], "relaxed_in": "r²SCAN+rVV10", "starting_structure": "a calculated one from the Open Quantum Materials Database"}, "ground_state": {"method": "r²SCAN+rVV10", "program": "dft", "energy_above_hull_meV_per_atom": 7, "magnetic_order": "none"}, "notes_on_the_results": {"notes": ["Every transition is moved up by 0.86 eV, which makes the least direct gap 2.06 eV, as in HSE06. The band gap in HSE06 is 2.01 eV, and without phonons nothing is absorbed between the two.", "The transition across r²SCAN+rVV10's least direct gap, at a point near k = (0.15, 0.5, 0.5), is forbidden or nearly so: its Kane energy 2|p|²/m is under 0.01 eV. The first transition at that point whose mean Kane energy is 1 eV or more lies 2.36 eV higher.", "Direct absorption that is under 1 per μm, but can still matter in a thick piece, begins at the least direct gap of 2.06 eV.", "Some polarisation reaches 1 per μm at 3.02 eV, and at 5.18 eV all of them do, a spread of 2.15 eV. By axis, it is first reached at 5.18 eV along a, 3.05 eV along b and 3.02 eV along c.", "Up to 9 eV, the mean ε₂, smoothed by 0.1 eV, has peaks of 2.5 at 4.0 eV, 3.2 at 5.0 eV and 5.3 at 6.6 eV.", "Light of 589 nm lies above the direct gap, so the index there is the real part of a complex one, which we haven't tested and which can change fast with the wavelength. The mean index rises by 0.0842 from 656 to 486 nm, for an Abbe number of 12.9, which doesn't count, since the crystal absorbs at or near those wavelengths.", "Sunlight (AM1.5G) offers 14.4 mA/cm² above the band gap of 2.01 eV, of which a film 500 nm thick on a mirror, with no reflection at its front, absorbs 2.7 by direct transitions. With only the radiative loss of a perfect absorber with that gap, a film's efficiency would be 4.1%."]}, "run_times": {"this_property": ["HSE06 single point with band energies (7 atoms, 72 k-points, bands at 6 k-points): 23 s on 16 vCPUs (Intel Xeon).", "r²SCAN+rVV10 single point with independent-particle optics (7 atoms, 72 k-points, 36-point k-mesh for the optics, 80 bands, k·p interpolation between the k-points): 78 s on 4 vCPUs (Intel Xeon).", "r²SCAN+rVV10 single point with independent-particle optics (7 atoms, 72 k-points, 1 k-point for the optics, 18 empty bands): 26 s on 4 vCPUs (Intel Xeon).", "Together these used 13 vCPU-minutes."]}}